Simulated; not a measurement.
{"formula": "Zn3GaAl12", "space_group": "P4/mmm", "property": "Bader charges", "method": {"name": "r²SCAN, with Bader's analysis of the density", "program": "our DFT code", "known_error": "In our tests on over 100 crystals, our DFT code's and VASP's mean charges of an element differed by 0.01 e in the median, and by about 0.3 e at most, in perchlorates, where our DFT code's match a calculation with all the electrons."}, "notes": ["Sites are numbered by element in the order of the structure's list, and are given only where an element's atoms differ by 0.05 e or more.", "A Bader charge is not an oxidation state: in a salt it's usually smaller, and in an alloy it also counts how the atoms share the space.", "Our own script averages the atoms' charges, and gives any maximum of the density on a bond between two like atoms of a non-metal or metalloid to those atoms.", "Electrons between the atoms, as in an electride, count as an atom's unless the density has a maximum there."], "values": {"mean_charges_e": {"Zn": -0.62, "Ga": -0.89, "Al": 0.23}, "charges_of_unlike_sites_e": {"Al1": 0.21, "Al2": 0.31, "Al3": 0.21, "Al4": 0.21, "Al5": 0.25}, "mean_basin_volumes_Å3": {"Zn": 17.3, "Ga": 20.0, "Al": 15.0}}, "structure": {"cell": {"a": 3.981, "c": 15.924}, "sites": [["Zn", "1a", 0, 0, 0], ["Zn", "2g", 0, 0, 0.2493], ["Ga", "1b", 0, 0, 0.5], ["Al", "1c", 0.5, 0.5, 0], ["Al", "1d", 0.5, 0.5, 0.5], ["Al", "2h", 0.5, 0.5, 0.2485], ["Al", "4i", 0, 0.5, 0.1243], ["Al", "4i", 0, 0.5, 0.3725]], "relaxed_in": "r²SCAN", "starting_structure": "a calculated one from the Alexandria database"}, "ground_state": {"method": "r²SCAN", "program": "our DFT code", "energy_above_hull_meV_per_atom": 41, "magnetic_order": "none"}, "run_times": {"this_property": ["Our DFT code, r²SCAN single point with Bader charges (16 atoms, 864 k-points): 13 s on 16 vCPUs (AMD EPYC)."]}}